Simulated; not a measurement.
{"formula": "C13H8Cl4N2", "space_group": "P-1", "property": "orbital make-up of the electronic states", "method": {"name": "r²SCAN+rVV10, with Löwdin's projections of the states", "program": "our DFT code", "known_error": "In our tests on 61 crystals, our DFT code and VASP agreed within 0.05 eV on a centre and 1 point on a share nine times in ten, but another choice of orbitals often changes a share by 10 to 60% of itself, and typically moves a centre by 0.1 eV, or by 0.3 for an early metal's d and 0.7 for a metal's p."}, "notes": ["Our DFT code projects the states on free atoms' orbitals, made orthogonal by Löwdin's method, and our own script averages over energy, so counts and shares are approximate.", "A shell's centre is the mean energy of the middle 80% of its filled states, over all its element's atoms, and its marks are the means around their 10% and 90% points. Its count includes its share of the bonds, so a formally empty shell has one too.", "What a shell has below the lowest energy that is counted, as in the 2s bands of N, O and F, is left out, so its count can be short.", "Energies are from the valence-band top, and states are counted down to −12 eV. A shell may have gaps between its marks, so its centre is a mean and needn't be a level. Weight in a distant band can pull a mark far out, and the centre too.", "The shares of the highest filled and the lowest empty state are means over any states that are degenerate with them. Those within 0.3 eV can differ, since a flatter band nearby can outweigh that state.", "The rest of the states lies in shells that aren't named, such as most elements' outer s, or in no orbital, as between the atoms.", "The remaining notes are on the crystal's structure and ground state.", "In a crystal of molecules, the gap in r²SCAN+rVV10 was typically 35 to 45% narrower than by G₀W₀ in our tests."], "structure": {"cell": {"a": 7.87, "b": 9.132, "c": 10.421, "alpha": 77.06, "beta": 72.23, "gamma": 74.44}, "sites": [["C", "2i", 0.0309, 0.19, 0.1138], ["C", "2i", 0.0416, 0.2226, 0.9756], ["C", "2i", 0.1415, 0.0558, 0.1639], ["C", "2i", 0.1604, 0.1278, 0.8838], ["C", "2i", 0.2491, 0.9149, 0.3593], ["C", "2i", 0.2626, 0.9579, 0.0743], ["C", "2i", 0.2701, -0.0033, 0.9367], ["C", "2i", 0.3256, 0.6314, 0.6299], ["C", "2i", 0.3252, 0.3144, 0.4543], ["C", "2i", 0.3592, 0.4412, 0.3561], ["C", "2i", 0.3623, 0.7607, 0.5339], ["C", "2i", 0.4606, 0.2119, 0.5084], ["C", "2i", 0.4634, 0.5357, 0.6847], ["H", "2i", 0.0054, 0.0682, 0.3705], ["H", "2i", 0.0648, 0.7339, 0.8182], ["H", "2i", 0.1648, 0.155, 0.7766], ["H", "2i", 0.191, 0.606, 0.6593], ["H", "2i", 0.2528, 0.5175, 0.3128], ["H", "2i", 0.3435, 0.8494, 0.1099], ["H", "2i", 0.3797, 0.8764, 0.2882], ["H", "2i", 0.4311, 0.1096, 0.5793], ["N", "2i", 0.1238, 0.0194, 0.3042], ["N", "2i", 0.2171, 0.8608, 0.4879], ["Cl", "2i", 0.0993, 0.6128, 0.0853], ["Cl", "2i", 0.1059, 0.2799, 0.5065], ["Cl", "2i", 0.4095, 0.384, 0.8117], ["Cl", "2i", 0.4174, 0.8715, 0.8274]], "relaxed_in": "r²SCAN+rVV10", "starting_structure": "a measured one from the Crystallography Open Database"}, "values": {"filled_shells": {"C 2p": {"electrons_per_atom": 2.6, "centre_eV": -5.32, "lower_mark_eV": -9.5, "upper_mark_eV": -1.1}, "H 1s": {"electrons_per_atom": 0.7, "centre_eV": -6.46, "lower_mark_eV": -9.9, "upper_mark_eV": -4.0}, "N 2p": {"electrons_per_atom": 3.5, "centre_eV": -4.88, "lower_mark_eV": -10.0, "upper_mark_eV": -0.6}, "Cl 3p": {"electrons_per_atom": 5.1, "centre_eV": -3.54, "lower_mark_eV": -6.7, "upper_mark_eV": -1.7}}, "shares_within_0.3_eV_of_the_valence_band_top_percent": {"C 2p": 57, "N 2p": 39, "Cl 3p": 3, "the rest": 2}, "shares_within_0.3_eV_of_the_conduction_band_bottom_percent": {"C 2p": 81, "N 2p": 10, "Cl 3p": 2, "H 1s": 1, "the rest": 7}, "shares_of_the_highest_filled_state_percent": {"C 2p": 59, "N 2p": 37, "Cl 3p": 2, "the rest": 1}, "shares_of_the_lowest_empty_state_percent": {"C 2p": 79, "N 2p": 11, "Cl 3p": 1, "H 1s": 1, "the rest": 8}}, "ground_state": {"method": "r²SCAN+rVV10", "program": "our DFT code", "energy_above_hull_meV_per_atom": 287, "magnetic_order": "none"}, "run_times": {"this_property": ["Our DFT code, r²SCAN+rVV10 single point with density of states (54 atoms, 36 k-points, 336-point k-mesh for the density of states): 2.0 min on 16 vCPUs (AMD EPYC)."]}}